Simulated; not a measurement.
{"formula": "Ca3In2P4", "space_group": "Pnnm", "property": "band gap", "method": {"name": "HSE06, without phonons or spin–orbit coupling, but for the values that name the coupling", "program": "dft", "known_error": "In our tests on 150 semiconductors to which it gave 1 to 4 eV, HSE06 missed the measured gap by 0.3 eV on average, and was up to about 1 eV too narrow in ionic ones."}, "caution": "The crystal's structure or ground state is in some doubt; see the notes after the results.", "values": {"band_gap_eV": 1.48, "gap_type": "direct", "valence_top_at": "Γ", "conduction_bottom_at": "Γ", "least_direct_gap_eV": 1.48, "band_gap_with_spin_orbit_eV": 1.48}, "structure": {"cell": {"a": 6.523, "b": 15.802, "c": 4.188}, "sites": [["Ca", "2a", 0, 0, 0], ["Ca", "4g", 0.2711, 0.1953, 0], ["In", "4g", 0.1374, 0.4116, 0], ["P", "4g", 0.2363, 0.8283, 0], ["P", "4g", 0.2528, 0.569, 0]], "relaxed_in": "r²SCAN", "starting_structure": "a calculated one from the Alexandria database"}, "ground_state": {"method": "r²SCAN", "program": "dft", "energy_above_hull_meV_per_atom": 0, "band_gap_eV": 1.15, "magnetic_order": "none"}, "notes_on_the_results": {"notes": ["Spin–orbit coupling doesn't change the gap in r²SCAN on this structure, and so is taken not to change HSE06's.", "The remaining notes are on the crystal's structure and ground state.", "Learned potentials relaxed some other structures of this formula and put them higher, and DFT didn't calculate them, so one may still be lower."]}, "run_times": {"this_property": ["HSE06 single point with band energies (18 atoms, 32 k-points, bands at 3 k-points): 25 s on 32 vCPUs (AMD EPYC).", "r²SCAN+SOC single point with band energies (18 atoms, 24 k-points, with a search for the band edges over many further k-points): 17 s on 16 vCPUs (AMD EPYC).", "Together these used 18 vCPU-minutes.", "Of these, the runs added for a study of the band edges with spin–orbit coupling (methods run: r²SCAN+SOC) used 4.5 vCPU-minutes.", "A calculation may also rest on runs that weren't added for it."]}}